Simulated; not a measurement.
{"formula": "Zr3Ge", "space_group": "P4_2/n", "property": "vacancy", "of": {"defect": "Zr vacancy", "site": ["Zr", "8g", 0.0342, 0.5701, 0.2425], "charge": 0}, "method": {"name": "r²SCAN supercell, relaxed in a fixed cell", "program": "dft", "known_error": "In 25 pure metals the vacancy's energy was 0.3 eV from the measured one on average and up to 1.1 eV off; no alloy or metallic compound was checked, and of magnetic compounds only two oxides, whose O vacancies were 0.3 and 0.9 eV too high."}, "notes": ["Those differ slightly, which adds to the error of any difference between the runs, and can by itself fail a check.", "It is in a supercell of 64 atoms that repeats every 11.0 Å.", "An element's sites are numbered in the order in which the structure lists them."], "caution": "Some of these results are doubtful; see the notes after them.", "values": {"formation_energy_with_its_atom_put_in_its_element_eV": 2.7, "the_same_with_no_atom_moved_eV": 2.91, "element_as": "ω-Zr (space group P6/mmm, lower in r²SCAN than its usual form)", "change_of_net_moment_muB": 0.2}, "structure": {"origin_choice": 2, "cell": {"a": 11.108, "c": 5.475}, "sites": [["Zr", "8g", 0.0342, 0.5701, 0.2425], ["Zr", "8g", 0.1106, 0.2229, 0.0287], ["Zr", "8g", 0.1434, 0.6682, 0.7174], ["Ge", "8g", 0.0454, 0.2083, 0.5371]], "relaxed_in": "r²SCAN", "starting_structure": "a calculated one from the Materials Project"}, "ground_state": {"method": "r²SCAN", "program": "dft", "energy_above_hull_meV_per_atom": 8, "magnetic_order": "none"}, "notes_on_the_results": {"notes": ["Of the sites that DFT relaxed, the cheapest is Zr1.", "Relaxing moves the nearest atoms: 3 Ge by under 0.01 Å on average; 8 Zr by between 0.11 Å inwards and 0.13 Å outwards.", "Some of its spins oppose each other, with up to 0.2 μB on one atom.", "A learned potential (PET-OMat) gave DFT its first guesses, and found no other low minimum by pushing the atoms around this vacancy. Also relaxed: Zr2, 0.18 eV higher (its largest move is Zr's 0.17 Å); Zr3 from its first guess, 0.53 eV higher (its largest move is Zr's 0.22 Å); Zr3 from a pushed guess, 1.16 eV higher (its largest move is Ge's 2.53 Å and its shortest new contact is Ge–Zr at 2.87 Å). That comparison is only on the relaxation's coarser k-points.", "The crystal lies above a mixture that has elemental Zr, so Zr's chemical potential in it may be above the element's, which would raise the energy by as much."]}, "run_times": {"this_property": ["The learned potential PET-OMat, relaxations of a supercell with a vacancy (63 atoms, 3 defect positions): 98 s on 16 vCPUs (AMD EPYC).", "r²SCAN relaxation in a fixed cell, 6 runs (3×3×3 k-mesh): from 2.0 min (64 atoms, 5 steps) to 30 min (63 atoms, spin-polarised, 4 steps) on 16 vCPUs, summing to 67 min.", "r²SCAN relaxation in a fixed cell, 3 runs (63 atoms, 3×3×3 k-mesh): from 7 s (6 steps) to 28 s (spin-polarised, 5 steps) on one H100 GPU, summing to 62 s.", "r²SCAN single point, 11 runs (63 atoms, 3×3×3 k-mesh, spin-polarised): 7.2 to 25 min each on 16 vCPUs, summing to 2.7 h.", "r²SCAN single point, 3 runs: from 36 s (32 atoms, 54 k-points) to 4.0 min (63 atoms, 3×3×3 k-mesh) on 4 vCPUs (Intel Xeon), summing to 6.2 min.", "r²SCAN single point, 4 runs (63 atoms, 3×3×3 k-mesh, spin-polarised): 20 to 25 s each on one H100 GPU, summing to 92 s.", "r²SCAN single point (63 atoms, 108 k-points, spin-polarised): 17 min on 32 vCPUs (AMD EPYC).", "r²SCAN single point (63 atoms, 3×3×3 k-mesh, spin-polarised): 2.2 min on one H100 GPU.", "Together these used 70 vCPU-hours and 4.8 min of an H100.", "Its runs, timed or not, include those on the perfect crystal, but not any shared ones behind its element's energy."]}}